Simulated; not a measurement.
{"formula": "CuZn5", "space_group": "Amm2", "property": "relaxed structure and formation energy", "method": {"name": "r²SCAN", "program": "dft", "known_error": "On alloys and other crystals with few anions or none in our tests, it missed measured formation enthalpies by 0.05 eV per atom and volumes by 1.5% on average. Its competing phases and elements may have used any of our builds. Put on one zero, their energies agreed within 0.13 meV per atom in nine of ten, but about one magnetic run in fifty ended in another state."}, "notes": ["A learned potential took the relaxation's first steps, and DFT finished it. No distortion of lower symmetry was looked for, except any that an order of spins or orbitals brings, so the crystal may be unstable against one.", "The hull is built from a list of measured and predicted phases of these elements, in the same method. Most of those were relaxed by a learned potential and then loosely by DFT, which in a few left the potential's cell as it was.", "In our tests the cohesive energies of 22 transition metals missed by 0.4 eV per atom on average, and a compound carries its elements' errors in proportion.", "The states at the Fermi level are averaged over about 0.1 eV.", "A label such as Zn1 counts that element's sites, in the structure's order.", "The formation energy is relative to fcc Cu and hcp Zn."], "caution": "Some of these results are doubtful; see the notes after them.", "values": {"formation_energy_eV_per_atom": -0.055, "energy_above_hull_meV_per_atom": 7, "cohesive_energy_eV_per_atom": 1.93, "band_gap_eV": 0.0, "states_at_fermi_level_per_eV_per_atom": 0.18, "unenhanced_sommerfeld_coefficient_mJ_per_K2_per_mol_of_atoms": 0.42, "density_g_per_cm3": 8.03, "volume_Å3_per_atom": 13.45, "magnetic_order": "none", "dimensions_of_bonding": 3, "is_polar": true, "nearest_neighbours_Å": {"Cu–Zn": 2.6, "Zn–Zn": 2.61}, "neighbours": {"Cu": "10 Zn at 2.60 to 2.65 Å and 2 Cu at 2.73 Å [anticuboctahedron]", "Zn1": "10 Zn at 2.62 to 2.82 Å and 2 Cu at 2.64 Å [anticuboctahedron]", "Zn2": "10 Zn at 2.61 to 2.82 Å and 2 Cu at 2.65 Å [anticuboctahedron]", "Zn3": "12 Zn at 2.65 to 2.75 Å [anticuboctahedron]", "Zn4": "8 Zn at 2.61 to 2.75 Å and 4 Cu at 2.62 Å [anticuboctahedron]", "Zn5": "2 Cu at 2.60 Å and 10 Zn (4 at 2.62, 2 at 2.64 and 4 at 2.73 Å) [anticuboctahedron]"}, "lowest_mixture_of_other_formulas": [{"formula": "CuZn7", "space_group": "P-6m2", "share_of_atoms": 0.794, "formation_energy_eV_per_atom": -0.048, "structure_is_from": "Alexandria"}, {"formula": "Cu17Zn35", "space_group": "P1", "share_of_atoms": 0.206, "formation_energy_eV_per_atom": -0.115, "structure_is_from": "the Materials Project"}], "energy_above_that_mixture_meV_per_atom": 7}, "structure": {"cell": {"a": 4.222, "b": 2.732, "c": 13.994}, "sites": [["Cu", "2a", 0, 0, 0], ["Zn", "2a", 0, 0, 0.3382], ["Zn", "2a", 0, 0, 0.6621], ["Zn", "2b", 0.5, 0, 0.2227], ["Zn", "2b", 0.5, 0, 0.5525], ["Zn", "2b", 0.5, 0, 0.8913]], "relaxed_in": "r²SCAN", "before_relaxation": {"source": "a calculated one from the Alexandria database", "space_group": "Amm2", "cell": {"a": 4.229, "b": 2.781, "c": 14.503}, "sites": [["Cu", "2a", 0, 0, 0], ["Zn", "2a", 0, 0, 0.3385], ["Zn", "2a", 0, 0, 0.6609], ["Zn", "2b", 0.5, 0, 0.2232], ["Zn", "2b", 0.5, 0, 0.5519], ["Zn", "2b", 0.5, 0, 0.8919]]}}, "notes_on_the_results": {"notes": ["Another structure of this formula, one from OQMD in space group P-62m, lies 7 meV per atom below the crystal. That structure has a formation energy of −0.062 eV per atom and 13.4 Å³ per atom, and is listed with 6 atoms in its primitive cell. On its own mesh of k-points, that structure's gap is zero in r²SCAN.", "No lower state came from starting with parallel spins."]}, "run_times": {"relaxation_and_ground_state": ["The learned potential PET-MAD, first guess at the structure, which DFT may not use (6 atoms): 19 s on 4 vCPUs (Intel Xeon).", "r²SCAN single point, 5 runs (6 atoms): from 11 s (400 k-points, light settings) to 25 s (1,080 k-points) on 4 vCPUs (Intel Xeon), summing to 88 s.", "r²SCAN relaxation (6 atoms, 450 k-points, 6 steps): 31 s on 4 vCPUs (Intel Xeon).", "r²SCAN relaxation (6 atoms, 1,080 k-points, 5 steps): 28 s on 16 vCPUs (Intel Xeon).", "r²SCAN single point with band energies (6 atoms, 560 k-points, bands at 425 k-points): 12 s on 16 vCPUs (Intel Xeon).", "Together these used 20 vCPU-minutes."]}}